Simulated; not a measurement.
{"formula": "TiC", "space_group": "Fm-3m", "property": "the bulk modulus, at the volume where the RPA's energy is least", "method": {"name": "the RPA on the bulk modulus, starting from the crystal as relaxed in r²SCAN", "program": "VASP 6.6.1; our DFT code", "by_quantity": ["bulk modulus: RPA"], "in_general": "Exact exchange plus correlation in the random-phase approximation (RPA), on r²SCAN's orbitals, at five volumes, without vibrations. The ground state's own method gives the curve's shape. Against measurements listed by Goldzak et al. (2022) and Levämäki et al. (2014), it missed on average by 2% for seven simple insulators, 4% for ten nonmagnetic transition metals and 7% for five soft metals. r²SCAN missed by 3, 8 and 6%. VASP gives the exchange and correlation energies, or our DFT code for a soft metal, and in a check the other repeats them. Our own scripts choose the cells, combine and extrapolate the runs, and fit the curve.", "caveats": ["The error is judged from the energies' scatter and their changes with the settings, and from the error of the volume, on which a modulus depends steeply. It leaves out the RPA's own error."]}, "notes": ["VASP calculated the energy by the RPA, with exact exchange, on r²SCAN's orbitals, at 8.30, 9.17, 10.13, 11.20 and 12.38 Å³ per atom.", "The error is judged from the energies' scatter and their changes with the settings, and from the error of the volume, on which a modulus depends steeply. It leaves out the RPA's own error. The calculations went as far as 216 k-points."], "values": {"bulk_modulus_by_the_RPA_in_GPa": 260}, "structure": {"cell": {"a": 4.328}, "sites": [["Ti", "4a", 0, 0, 0], ["C", "4b", 0.5, 0.5, 0.5]], "relaxed_in": "r²SCAN", "starting_structure": "a measured one from the Crystallography Open Database"}, "notes_on_the_results": {"notes": ["Bulk modulus by the RPA: 260 ± 17 GPa, at zero pressure and without vibrations. That is at 10.14 Å³ per atom, where its energy is least.", "From the same cells r²SCAN gives 262 GPa, at its own 10.13 Å³ per atom. The two methods' own moduli differ by no more than the error, so this doesn't settle which is the larger.", "At those volumes the RPA's energy lies 375, 89, 0, 75 and 286 meV per atom above the lowest of them, and r²SCAN's figures are 378, 89, 0, 78 and 291.", "r²SCAN's curve is scaled and tilted to fit the RPA's energies, which scatter about it by 0.8 meV per atom. The symmetry is kept, so nothing here tests whether the crystal is stable."], "on_the_method": {"uncertainty_of_the_calculation": {"bulk modulus": "16 GPa"}}}, "run_times": {"this_calculation": ["Our DFT code, r²SCAN relaxation in a fixed cell, 5 runs (2 atoms, 22×22×22 k-mesh, 1 step): 3 to 6 s each on 4 vCPUs (Intel Xeon), summing to 21 s."]}}